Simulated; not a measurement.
{"formula": "Ba2Pt3InGa4", "space_group": "P-4m2", "property": "Bader charges", "method": {"name": "r²SCAN, with Bader's analysis of the density", "program": "our DFT code", "known_error": "In our tests on over 100 crystals, our DFT code's and VASP's mean charges of an element differed by 0.01 e in the median, and by about 0.3 e at most, in perchlorates, where our DFT code's match a calculation with all the electrons."}, "notes": ["Sites are numbered by element in the order of the structure's list, and are given only where an element's atoms differ by 0.05 e or more.", "A Bader charge is not an oxidation state: in a salt it's usually smaller, and in an alloy it also counts how the atoms share the space.", "Our own script averages the atoms' charges, and gives any maximum of the density on a bond between two like atoms of a non-metal or metalloid to those atoms.", "Electrons between the atoms, as in an electride, count as an atom's unless the density has a maximum there.", "The values leave out spin–orbit coupling."], "values": {"mean_charges_e": {"Ba": 1.28, "Pt": -1.26, "In": 0.1, "Ga": 0.28}, "charges_of_unlike_sites_e": {"Pt1": -1.13, "Pt2": -1.33, "Ga1": 0.49, "Ga2": 0.47, "Ga3": 0.09}, "mean_basin_volumes_Å3": {"Ba": 24.6, "Pt": 27.0, "In": 22.2, "Ga": 16.8}}, "structure": {"cell": {"a": 4.501, "c": 10.846}, "sites": [["Ba", "2g", 0, 0.5, 0.2571], ["Pt", "1a", 0, 0, 0], ["Pt", "2g", 0, 0.5, 0.6173], ["In", "1b", 0.5, 0.5, 0], ["Ga", "1c", 0.5, 0.5, 0.5], ["Ga", "1d", 0, 0, 0.5], ["Ga", "2g", 0, 0.5, 0.8592]], "relaxed_in": "r²SCAN", "starting_structure": "a calculated one from the Alexandria database"}, "ground_state": {"method": "r²SCAN", "program": "our DFT code", "energy_above_hull_meV_per_atom": 62, "magnetic_order": "none"}, "run_times": {"this_property": ["Our DFT code, r²SCAN single point with Bader charges (10 atoms, 384 k-points): 41 s on 4 vCPUs (AMD EPYC)."]}}